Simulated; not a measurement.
{"material": "amorphous SmTaO₄ on 4H-SiC", "family": "amorphous insulators on GaN and silicon carbide", "design": {"channel": "4H-SiC", "host": "Ta", "guest": "Sm", "share": 0.5, "nitrogen": 0}, "what": "one cell of amorphous SmTaO₄", "formula": "Sm16Ta16O64", "method": "Quenched from the melt with the learned potential PET-MAD, which also gave the vibrations, and relaxed with its cell in r²SCAN (our DFT code). The gap with vibrations is from one snapshot, so its difference from the gap at rest is noisy. A gap is at Γ. It passes over one filled level for every 20 anions, and up to as many empty ones that are spread over fewer than ten atoms. The optical permittivity is from r²SCAN in VASP.", "check_against_measurements": {"summary": "Barriers for holes were compared with 18 photoemission values from three groups, mostly of simple oxides on GaN. A change of insulator within one group's values was 0.63 eV off, against 1.03 eV for predicting no change, but among the metal oxides alone it was hardly better than predicting no change. Barriers for electrons failed the same check (1.6 eV off, no better than no change), and oxynitrides, the interface's own dipole and the other properties are unchecked.", "properties": {"barrier for holes": {"bar": "missed, with an error in a change of 0.63 eV, where 0.5 was allowed and predicting no change gives 1.03", "least_change_taken_as_resolved": "0.65 eV"}}, "failed": {"barrier for electrons": "an error in a change of 1.63 eV, against a bar of 0.50 and 1.60 for predicting no change"}}, "known_limit": "Against 12 measured cases on GaN and SiC, ten of this method's conduction edges were within about 0.8 eV, as often high as low. MgO's was about 3 eV too low, and that of an oxide of Al and Ti 1.5 eV too high. So a change in the barrier for electrons between insulators was no better than predicting none. Where our DFT code holds a lanthanide's 4f shell in the core, it uses pslibrary's PAW files with an added f projector. That projector was set by agreement with VASP, so a repeat in VASP isn't wholly independent.", "caveats": ["The learned potential treated Sm as Y. DFT has Sm with its 4f shell in the core, so the edges leave out any 4f levels.", "By our own rule, a cell is partly crystallised if its cations' strongest Bragg peak is over half a perfect crystal's. Glassy ones have 0.15 to 0.4 of it, and some lie between.", "The hybrid's gaps of these glasses can miss those of real films by about 2 eV either way. Silica's is 9.9 eV against a measured 8.9 (Afanas'ev and Stesmans, 2000), and MgO's barriers on GaN are 2.3 eV for holes and 0.1 for electrons, against a measured 1.2 and 2.8 (Supardan and colleagues, 2019)."], "quench_ps": 14.1, "partly_crystallised": false, "density_g_cm3": 7.399, "optical_permittivity_zz": 3.921, "gap_ev": {"r2scan": 4.09, "hse06": 5.168, "dielectric_dependent_pbe0": 5.982, "dielectric_dependent_pbe0_with_vibrations": 5.763}, "cations": {"Sm": {"anions_around": 7.25, "median_bond_angstrom": 2.402}, "Ta": {"anions_around": 5.312, "median_bond_angstrom": 1.944}}, "largest_force_left_ev_angstrom": 0.045, "structure_from_learned_potential": {"lattice_angstrom": [[11.175, 0.0, 0.0], [0.0, 11.175, 0.0], [0.0, 0.0, 11.175]], "sites_fractional": [["Ta", 0.0406, 0.8368, 0.7137], ["Sm", 0.0052, 0.3196, 0.7223], ["O", 0.934, 0.2407, 0.0723], ["Sm", 0.2088, 0.3329, 0.0366], ["O", 0.6965, 0.2237, 0.9248], ["O", 0.1395, 0.5159, 0.9677], ["O", 0.581, 0.4573, 0.2519], ["Sm", 0.5221, 0.1798, 0.0353], ["O", 0.7474, 0.6716, 0.855], ["Ta", 0.0107, 0.0507, 0.9626], ["O", 0.6344, 0.0974, 0.4653], ["O", 0.0246, 0.7295, 0.8455], ["Sm", 0.5814, 0.2715, 0.3555], ["O", 0.1867, 0.7751, 0.408], ["O", 0.2288, 0.4857, 0.4871], ["O", 0.0771, 0.5133, 0.7084], ["O", 0.5225, 0.7664, 0.9017], ["O", 0.3506, 0.0021, 0.7123], ["O", 0.0278, 0.7712, 0.1591], ["O", 0.0026, 0.9744, 0.8006], ["Sm", 0.8478, 0.1615, 0.2296], ["O", 0.456, 0.6053, 0.4425], ["Ta", 0.7923, 0.0568, 0.4871], ["O", 0.9287, 0.7735, 0.3679], ["Ta", 0.7584, 0.1206, 0.792], ["O", 0.1808, 0.3374, 0.8311], ["Ta", 0.4303, 0.1489, 0.7285], ["O", 0.7961, 0.4066, 0.1441], ["O", 0.5209, 0.6454, 0.1065], ["O", 0.4674, 0.8723, 0.4463], ["Sm", 0.3565, 0.8312, 0.8197], ["Ta", 0.0968, 0.6981, 0.295], ["Ta", 0.8167, 0.7347, 0.4856], ["Ta", 0.1136, 0.4141, 0.4005], ["O", 0.9815, 0.3745, 0.5044], ["O", 0.7748, 0.6575, 0.1626], ["O", 0.6232, 0.3982, 0.5161], ["Ta", 0.6718, 0.5345, 0.134], ["O", 0.4675, 0.7726, 0.6562], ["O", 0.1432, 0.146, 0.9934], ["O", 0.0309, 0.5456, 0.328], ["Sm", 0.8391, 0.8406, 0.1893], ["Sm", 0.2718, 0.0064, 0.0879], ["Ta", 0.8202, 0.3337, 0.9928], ["O", 0.4111, 0.2227, 0.8741], ["O", 0.3761, 0.4469, 0.0458], ["O", 0.4704, 0.9959, 0.9974], ["Sm", 0.8924, 0.5882, 0.7799], ["O", 0.1129, 0.9216, 0.9945], ["O", 0.6504, 0.4612, 0.9789], ["O", 0.4449, 0.1216, 0.3232], ["O", 0.8162, 0.5648, 0.455], ["O", 0.9511, 0.1067, 0.4179], ["Ta", 0.5395, 0.7323, 0.5046], ["Ta", 0.1011, 0.0981, 0.5056], ["O", 0.5954, 0.1139, 0.731], ["O", 0.6804, 0.6913, 0.6037], ["O", 0.7868, 0.2744, 0.3945], ["O", 0.2618, 0.061, 0.4625], ["O", 0.4048, 0.248, 0.6023], ["O", 0.9032, 0.0095, 0.0891], ["Sm", 0.2876, 0.8841, 0.5314], ["Ta", 0.2091, 0.5024, 0.8088], ["Ta", 0.7934, 0.4065, 0.5092], ["Ta", 0.2946, 0.1953, 0.3058], ["O", 0.9106, 0.1832, 0.8552], ["O", 0.1966, 0.372, 0.2418], ["O", 0.2947, 0.6486, 0.8694], ["O", 0.6456, 0.8788, 0.1356], ["O", 0.3473, 0.206, 0.1313], ["O", 0.3739, 0.4791, 0.7432], ["O", 0.8261, 0.4154, 0.6732], ["O", 0.2026, 0.8009, 0.6978], ["O", 0.9117, 0.4265, 0.8952], ["O", 0.6532, 0.1738, 0.1904], ["Sm", 0.4741, 0.5527, 0.9166], ["Sm", 0.6631, 0.805, 0.7702], ["Sm", 0.4144, 0.435, 0.5522], ["O", 0.2244, 0.6407, 0.1992], ["O", 0.822, 0.1504, 0.6344], ["O", 0.4181, 0.8891, 0.208], ["O", 0.1866, 0.0828, 0.2437], ["O", 0.7604, 0.9668, 0.8379], ["O", 0.3959, 0.3482, 0.362], ["O", 0.0761, 0.9378, 0.5635], ["Sm", 0.38, 0.5089, 0.2331], ["Sm", 0.1535, 0.7112, 0.012], ["O", 0.3196, 0.8217, 0.0162], ["Sm", 0.5724, 0.9714, 0.3089], ["O", 0.0995, 0.1713, 0.6486], ["Ta", 0.497, 0.8282, 0.0737], ["O", 0.7867, 0.9068, 0.5592], ["O", 0.9249, 0.7338, 0.6293], ["O", 0.1593, 0.2463, 0.4198], ["O", 0.6746, 0.7735, 0.3903], ["O", 0.7827, 0.9907, 0.3198]]}, "structure_after_r2scan": {"lattice_angstrom": [[10.694, -0.348, 0.34], [-0.348, 11.639, -0.27], [0.34, -0.27, 11.432]], "sites_fractional": [["Ta", 0.0205, 0.7993, 0.7595], ["Sm", 0.9936, 0.2903, 0.721], ["O", 0.9829, 0.2669, 0.0965], ["Sm", 0.2087, 0.3135, 0.025], ["O", 0.6853, 0.2084, 0.9424], ["O", 0.1331, 0.4966, 0.9756], ["O", 0.5869, 0.5091, 0.2417], ["Sm", 0.5006, 0.1461, 0.052], ["O", 0.6567, 0.6189, 0.7855], ["Ta", 0.0096, 0.017, 0.9392], ["O", 0.6377, 0.0987, 0.4864], ["O", 0.9674, 0.6887, 0.8707], ["Sm", 0.6386, 0.334, 0.2931], ["O", 0.2317, 0.7637, 0.4068], ["O", 0.2431, 0.4948, 0.5125], ["O", 0.0497, 0.496, 0.7303], ["O", 0.5023, 0.7721, 0.8943], ["O", 0.3317, 0.0163, 0.7158], ["O", 0.0731, 0.8173, 0.1924], ["O", 0.9635, 0.9471, 0.7827], ["Sm", 0.9183, 0.1581, 0.257], ["O", 0.4483, 0.6114, 0.4247], ["Ta", 0.7871, 0.0438, 0.5099], ["O", 0.9428, 0.7605, 0.3766], ["Ta", 0.7399, 0.1014, 0.8169], ["O", 0.1728, 0.3288, 0.8251], ["Ta", 0.4149, 0.1593, 0.751], ["O", 0.7726, 0.4174, 0.1313], ["O", 0.5353, 0.6722, 0.093], ["O", 0.4745, 0.8717, 0.4072], ["Sm", 0.3241, 0.8491, 0.8313], ["Ta", 0.1138, 0.707, 0.3131], ["Ta", 0.8188, 0.7247, 0.4973], ["Ta", 0.1315, 0.4217, 0.4212], ["O", 0.9952, 0.37, 0.5233], ["O", 0.8214, 0.6668, 0.1195], ["O", 0.6381, 0.4057, 0.4888], ["Ta", 0.6764, 0.5714, 0.1113], ["O", 0.464, 0.8, 0.627], ["O", 0.1542, 0.0956, 0.9806], ["O", 0.0623, 0.5538, 0.3614], ["Sm", 0.842, 0.8404, 0.2132], ["Sm", 0.2074, 0.984, 0.1451], ["Ta", 0.8283, 0.2927, 0.0355], ["O", 0.3888, 0.2173, 0.9051], ["O", 0.38, 0.4457, 0.0487], ["O", 0.4749, 0.9778, 0.9523], ["Sm", 0.83, 0.5332, 0.8164], ["O", 0.1114, 0.8731, 0.9167], ["O", 0.6629, 0.5009, 0.9646], ["O", 0.4978, 0.1798, 0.2619], ["O", 0.8473, 0.5647, 0.4846], ["O", 0.9407, 0.1311, 0.458], ["Ta", 0.5356, 0.7404, 0.4724], ["Ta", 0.1173, 0.1074, 0.4778], ["O", 0.5808, 0.117, 0.7498], ["O", 0.6551, 0.6751, 0.5698], ["O", 0.8276, 0.3102, 0.3698], ["O", 0.3108, 0.0879, 0.413], ["O", 0.412, 0.2617, 0.6369], ["O", 0.9398, 0.9863, 0.089], ["Sm", 0.301, 0.9098, 0.5339], ["Ta", 0.1916, 0.4944, 0.8142], ["Ta", 0.8114, 0.408, 0.5112], ["Ta", 0.3197, 0.2238, 0.3107], ["O", 0.9087, 0.1412, 0.8917], ["O", 0.2087, 0.373, 0.2618], ["O", 0.2558, 0.6574, 0.86], ["O", 0.6401, 0.8903, 0.1406], ["O", 0.3072, 0.1868, 0.1445], ["O", 0.3656, 0.4873, 0.7476], ["O", 0.8035, 0.3852, 0.6719], ["O", 0.1785, 0.8038, 0.6845], ["O", 0.8823, 0.3687, 0.898], ["O", 0.7358, 0.1889, 0.1583], ["Sm", 0.4791, 0.5703, 0.9013], ["Sm", 0.6459, 0.7949, 0.7398], ["Sm", 0.4336, 0.4371, 0.5574], ["O", 0.2125, 0.6361, 0.1908], ["O", 0.8224, 0.1248, 0.6653], ["O", 0.4184, 0.9697, 0.1716], ["O", 0.1213, 0.1094, 0.2863], ["O", 0.7215, 0.9527, 0.8525], ["O", 0.4198, 0.3602, 0.3572], ["O", 0.1073, 0.952, 0.4959], ["Sm", 0.3733, 0.5216, 0.2293], ["Sm", 0.1251, 0.6896, 0.022], ["O", 0.3077, 0.8145, 0.0448], ["Sm", 0.5738, 0.0099, 0.304], ["O", 0.1113, 0.1548, 0.6332], ["Ta", 0.4887, 0.8515, 0.0561], ["O", 0.7633, 0.8909, 0.5602], ["O", 0.897, 0.7409, 0.6505], ["O", 0.2006, 0.2687, 0.4467], ["O", 0.6986, 0.7561, 0.373], ["O", 0.795, 0.9979, 0.336]]}, "run_times": ["r²SCAN and HSE06 on the channel's crystal in our DFT code (8 atoms): 8 s on 16 vCPUs (Intel Xeon).", "melt, quench and vibrations of the glass with PET-MAD, 6 runs (96 atoms): 1,898 to 2,671 s each on 4 vCPUs (AMD EPYC, Intel Xeon).", "r²SCAN relaxation of the glass in our DFT code, 6 runs (96 atoms): 141 to 667 s each on 16 vCPUs (AMD EPYC, Intel Xeon).", "levels of the glass in our DFT code, once with HSE06 and twice with dielectric-dependent PBE0, 6 runs (96 atoms): 195 to 432 s each on 16 vCPUs (AMD EPYC, Intel Xeon).", "melt and quench of the insulator on the channel with PET-MAD, 10 runs (270 atoms): 697 to 2,764 s each on 16 vCPUs (AMD EPYC, Intel Xeon).", "r²SCAN relaxation of the stack in our DFT code, 10 runs (366 atoms): 215 to 384 s each on 16 vCPUs (AMD EPYC, Intel Xeon)."]}